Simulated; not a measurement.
{"formula": "Zr3Ti2In3", "space_group": "P6_3/mcm", "property": "electric field gradients and quadrupole couplings", "method": {"name": "r²SCAN", "program": "dft", "known_error": "In our tests on 74 crystals, none a known magnet or with a U, 83 quadrupole couplings lay typically 10% from the measured ones, but small ones can be far off, and in four salts with nearly degenerate d orbitals Fe's Mössbauer splittings were mostly 1.6 to 3 times too large."}, "notes": ["The gradients are for atoms at rest. Vzz is the tensor's principal value of largest size. A coupling is the size of eQVzz/h, for the isotope's tabulated quadrupole moment Q (Stone, IAEA, INDC(NDS)-0833, 2021).", "Spin–orbit coupling is left out, which can move the gradients at and beside In. In our tests it moved some heavy elements' by next to nothing, and Bi's in Bi₂Se₃ by over half.", "The gradients are those of the magnetic state, whose order, uneven filling of the orbitals or slight distortion can give a site a gradient or an asymmetry that the structure's symmetry forbids. Where it makes a site's atoms differ, the largest is given. An NQR line leaves out the hyperfine field of that order, which would split it.", "The remaining notes are on the crystal's structure and ground state.", "r²SCAN can give a metal moments that are too large, or that the real one lacks, and can choose the wrong order."], "caution": "Some of these results are doubtful; see the notes after them.", "structure": {"cell": {"a": 8.346, "c": 5.66}, "sites": [["Zr", "6g", 0.2344, 0, 0.25], ["Ti", "4d", "1/3", "2/3", 0], ["In", "6g", 0.5961, 0, 0.25]], "relaxed_in": "r²SCAN", "starting_structure": "a guess, made by putting other elements into another crystal's structure, and relaxing or resizing it with learned potentials"}, "values": {"sites": {"Zr": {"Vzz_1e21_V_per_m2": -3.72, "asymmetry": 0.56, "isotope": "91Zr", "quadrupole_coupling_size_MHz": 15.8, "highest_NQR_line_MHz": 4.5}, "Ti": {"Vzz_1e21_V_per_m2": -3.06, "asymmetry": 0.0, "isotope": "49Ti", "quadrupole_coupling_size_MHz": 18.3, "highest_NQR_line_MHz": 3.91}, "In": {"Vzz_1e21_V_per_m2": 10.4, "asymmetry": 0.0, "Vzz_axis": "along c", "isotope": "115In", "quadrupole_coupling_size_MHz": 195, "highest_NQR_line_MHz": 32.5}}}, "ground_state": {"method": "r²SCAN", "program": "dft", "energy_above_hull_meV_per_atom": 16, "magnetic_order": "ferromagnetic", "kind_of_order_is_decided_in_this_method": false}, "notes_on_the_results": {"notes": ["By Löwdin's projections, In's p orbital along the axis of Vzz holds 0.82 electrons, and the two across it 0.96 each on average. These counts move charge from anions to cations, so they compare only between sites with like neighbours, and to about 0.03 electron. In our tests an imbalance of under 0.2 electron followed the gradient poorly.", "At Zr and Ti, a coarser mesh of k-points may change the gradient by up to a quarter, or by 0.04 × 10²¹ V/m² where it is small.", "The remaining notes are on the crystal's structure and ground state.", "The magnetic order is undecided, since the lowest states are too close to rank with confidence."]}, "run_times": {"this_property": ["r²SCAN single point with electric field gradients, 2 runs (16 atoms, spin-polarised): 35 s (324 k-points) and 48 s (704 k-points) on 16 vCPUs (AMD EPYC).", "r²SCAN single point (16 atoms, 324 k-points, spin-polarised): 49 s on 16 vCPUs (AMD EPYC).", "Together these used 35 vCPU-minutes."]}}